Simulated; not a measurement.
{"material": "amorphous SiO₂/largely crystalline HfO₂ with an oxide layer of Eu", "family": "dipole layers between amorphous silica and largely crystalline hafnia", "design": {"dopant": "Eu", "codopant": null, "share": 50}, "added_cations_1e14_per_cm2": {"Eu": 7.26}, "method": "Learned potentials made this structure. NEP89 quenched the two films, and PET-MAD relaxed them, and then, with every mass set to 25 u, melted the middle of the stack at 5000 K, held it at 3200 K for 4.5 ps, cooled it to 1400 K in 9 ps and then to 100 K, and relaxed it. r²SCAN in VASP at 420 eV (PAW, Γ point, dipole correction) then relaxed it for up to 12 steps, towards 0.12 eV/Å. Atoms tagged 0 stayed where the potentials put them, and those tagged 2 moved as one body. A threshold shift is the vacuum step of a blank, which is the same stack with a layer of HfO₂, less this stack's. The learned potential is poor for open 4f shells, so it melted Y in place of Eu, and only the DFT relaxation tells the two apart. There Eu is trivalent, with its 4f electrons held in the core, so their levels are left out of the gap. Our DFT code has no PAW file of Eu, Gd or Yb with 4f in the core, so VASP calculated these cells. The undoped ones are our DFT code's.", "check_against_measurements": "This method missed its check: for six elements, differences between mean shifts were 0.32 V off, where 0.25 was allowed and predicting no change gives 0.44. That supports a large change's direction, and not its size. The other quantities are unchecked. No measured shift was compared for Eu.", "limits": "There is no silicon channel, gate metal or fixed charge, and the layer was put at the interface by hand. The potentials have no explicit long-range electrostatics. PET-MAD's energies favour large dipoles more than r²SCAN's do, so it probably exaggerates differences between layers. The slab's free faces can set its gap. The melt's height is fixed by an assumed volume for each oxide, which the added thickness mostly repeats.", "note": "This is one small glass. Its step scatters from glass to glass by 0.6 to 1.2 V, depending on the layer, so only the mean of many is a prediction. A state's shares are of its weight inside VASP's PAW spheres, and another division would give other shares.", "zero_of_the_shifts": "The blank only adds HfO₂ to HfO₂, which should shift nothing, yet its vacuum step lies 0.26 ± 0.05 V from that of the stack with no layer, for an unknown cause. So the zero of these shifts is unsure by about that much, and those from the blank were mostly more negative than the measured ones.", "threshold_shift_of_all_cells_V": {"mean": -0.406, "standard_error": 0.071, "cells": 128, "mean_from_the_stack_with_no_layer": -0.141}, "r2SCAN": {"vacuum_step_hafnia_less_silica_eV": -0.246, "slab_gap_eV": 4.418, "highest_filled_state_shares": {"O": 0.95, "Si": 0.0, "Hf": 0.05, "Eu": 0.0}, "lowest_empty_state_shares": {"O": 0.38, "Si": 0.25, "Hf": 0.04, "Eu": 0.33}, "threshold_shift_V": -1.171, "largest_force_left_eV_per_angstrom": 0.051, "dopants": {"Eu": {"effective_coordination_number": 5.22, "oxygen_bond_angstrom": 2.305, "share_of_its_oxygens_on_Si": 0.57, "share_of_its_oxygens_on_Hf": 0.46}}, "Si_O_Si_bridges": 41, "oxygens_on_one_Si": 14, "O_O_bonds": 0}, "structure_from_the_learned_potentials": {"cell_angstrom": [10.5, 10.5, 29.0], "elements": "O O O O O O Si O O O O O Si Si O O Si O O Si O O Si Si O O O Si O Si Si O O O O O Si O O O Si O O Si Si Si O Si Si Si Si Si O O Si Si O O O O O Si O O Si O O O O O O O Hf O Hf Hf O Hf Hf Hf O Hf O O O O O O O Hf Hf O Hf Hf O O O O Hf O O O Hf O O O O Hf O O O O O Hf O O O Hf Hf Hf O Hf O O O Hf Hf O O O O O O O O O O Hf Hf O O O Hf O O Eu Eu Eu O Eu O O Eu O O Eu O O O O Eu O O Eu", "tags": "11011101000011110100001111110101011001101010001011111001111110011000000121112121222212212121211121221121211211122111211112222122112212222121112211111111111111111111", "positions_angstrom": [[9.049, 0.614, 16.494], [3.669, 8.74, 12.362], [5.738, 10.232, 6.147], [5.078, 7.245, 13.979], [0.056, 1.017, 14.328], [4.401, 1.305, 10.664], [6.43, 6.566, 7.375], [1.546, 4.876, 10.989], [1.25, 0.537, 7.26], [0.655, 1.933, 5.14], [3.642, 8.702, 6.585], [6.142, 5.999, 8.897], [6.974, 3.254, 13.542], [4.871, 6.379, 9.805], [10.058, 1.276, 8.939], [1.644, 0.063, 12.364], [0.728, 7.141, 7.776], [2.222, 1.793, 9.333], [9.621, 7.134, 5.23], [8.644, 1.46, 8.114], [10.139, 5.967, 7.534], [3.02, 0.403, 5.467], [3.068, 4.779, 11.46], [0.577, 7.849, 13.439], [3.353, 5.983, 12.532], [8.983, 2.458, 11.438], [9.932, 4.299, 9.666], [8.308, 5.587, 12.023], [0.461, 9.756, 5.034], [4.373, 7.27, 12.535], [0.999, 1.764, 8.297], [4.051, 5.034, 10.186], [2.16, 6.698, 7.124], [0.764, 6.862, 9.412], [7.674, 4.711, 10.807], [4.944, 6.432, 6.661], [1.363, 0.512, 5.644], [7.894, 2.607, 9.028], [8.048, 4.538, 13.282], [7.773, 0.113, 7.888], [3.402, 0.66, 9.521], [8.379, 9.39, 5.718], [4.275, 1.124, 13.38], [7.14, 9.61, 6.775], [4.124, 10.233, 6.525], [3.674, 7.267, 7.296], [3.949, 9.515, 15.322], [10.28, 2.947, 6.125], [0.259, 5.564, 10.306], [8.064, 8.436, 13.369], [2.295, 9.302, 11.626], [8.624, 3.462, 10.226], [1.461, 8.571, 14.617], [0.056, 8.493, 7.181], [9.87, 8.713, 5.728], [4.478, 2.123, 12.108], [0.143, 6.41, 13.983], [1.276, 8.035, 11.947], [3.356, 3.314, 12.091], [7.694, 6.959, 12.722], [9.666, 8.78, 13.26], [9.252, 5.818, 6.177], [8.962, 2.128, 6.663], [5.304, 7.089, 11.2], [10.343, 1.466, 15.884], [9.746, 4.379, 5.534], [3.961, 7.389, 8.891], [6.796, 8.162, 7.438], [7.65, 5.815, 6.583], [4.055, 0.388, 8.018], [0.745, 3.134, 7.44], [2.732, 9.77, 10.106], [5.264, 6.757, 22.435], [5.373, 4.316, 19.932], [5.085, 0.666, 18.321], [5.152, 5.866, 18.549], [5.263, 2.873, 23.909], [7.127, 8.362, 19.804], [3.513, 4.169, 23.539], [1.752, 0.601, 18.555], [1.764, 2.874, 23.911], [7.015, 9.42, 23.536], [0.014, 0.391, 22.15], [7.014, 2.92, 21.954], [7.614, 8.352, 14.942], [5.266, 8.126, 23.906], [5.263, 0.066, 23.961], [1.801, 1.791, 20.27], [3.512, 2.919, 21.954], [8.731, 5.708, 18.556], [3.514, 9.42, 23.536], [8.834, 9.573, 20.251], [7.011, 4.17, 23.538], [0.018, 3.232, 19.871], [5.229, 1.784, 20.196], [0.03, 4.627, 18.159], [3.514, 0.392, 22.147], [7.118, 1.557, 18.44], [8.762, 6.756, 22.436], [0.017, 8.17, 21.95], [10.324, 7.195, 18.221], [8.76, 1.795, 20.357], [0.014, 9.417, 23.538], [8.747, 4.301, 20.049], [3.515, 5.642, 22.149], [8.707, 6.173, 16.383], [1.731, 4.316, 20.06], [1.763, 6.756, 22.434], [7.236, 4.185, 17.959], [7.786, 9.28, 18.009], [5.186, 6.282, 16.541], [8.764, 8.125, 23.907], [8.763, 0.066, 23.966], [7.033, 3.109, 19.821], [1.812, 6.014, 16.479], [3.466, 7.235, 18.261], [0.015, 2.917, 21.956], [8.884, 0.457, 18.759], [0.061, 8.412, 19.867], [3.527, 3.224, 19.833], [10.462, 1.809, 18.472], [5.265, 1.506, 22.436], [3.515, 8.169, 21.952], [1.763, 5.315, 23.962], [5.263, 5.316, 23.963], [1.77, 5.782, 18.537], [1.764, 1.506, 22.438], [8.765, 2.875, 23.911], [5.45, 9.566, 19.613], [1.342, 1.021, 16.435], [8.76, 5.316, 23.965], [7.012, 5.642, 22.149], [1.727, 7.044, 20.22], [7.017, 8.17, 21.951], [1.763, 8.124, 23.905], [7.016, 0.394, 22.148], [1.765, 0.065, 23.964], [3.56, 8.548, 19.794], [0.013, 4.17, 23.54], [1.783, 9.597, 20.045], [5.17, 7.093, 20.266], [8.821, 6.996, 20.282], [8.766, 1.507, 22.439], [0.011, 5.642, 22.151], [3.433, 9.912, 18.171], [9.239, 8.546, 16.642], [6.736, 6.119, 15.147], [3.425, 7.476, 15.879], [9.793, 3.004, 15.879], [7.442, 2.477, 16.392], [9.748, 6.084, 11.489], [5.921, 2.91, 12.344], [9.201, 0.781, 12.699], [7.003, 6.817, 18.501], [0.052, 9.748, 18.218], [5.727, 10.316, 14.523], [3.469, 1.914, 18.275], [3.474, 4.666, 18.344], [7.655, 1.852, 14.032], [7.388, 9.78, 12.797], [0.017, 5.117, 15.721], [5.786, 0.928, 16.392], [6.356, 3.867, 14.927], [2.289, 0.178, 14.454]]}, "structure_after_r2SCAN": {"cell_angstrom": [10.5, 10.5, 29.0], "elements": "O O O O O O Si O O O O O Si Si O O Si O O Si O O Si Si O O O Si O Si Si O O O O O Si O O O Si O O Si Si Si O Si Si Si Si Si O O Si Si O O O O O Si O O Si O O O O O O O Hf O Hf Hf O Hf Hf Hf O Hf O O O O O O O Hf Hf O Hf Hf O O O O Hf O O O Hf O O O O Hf O O O O O Hf O O O Hf Hf Hf O Hf O O O Hf Hf O O O O O O O O O O Hf Hf O O O Hf O O Eu Eu Eu O Eu O O Eu O O Eu O O O O Eu O O Eu", "tags": "11011101000011110100001111110101011001101010001011111001111110011000000121112121222212212121211121221121211211122111211112222122112212222121112211111111111111111111", "positions_angstrom": [[9.141, 0.783, 16.418], [3.668, 8.824, 12.33], [5.738, 10.232, 6.147], [5.141, 7.365, 13.915], [0.12, 1.146, 14.251], [4.431, 1.406, 10.596], [6.43, 6.566, 7.375], [1.536, 4.917, 11.035], [1.25, 0.537, 7.26], [0.655, 1.933, 5.14], [3.642, 8.702, 6.585], [6.142, 5.999, 8.897], [7.016, 3.342, 13.417], [4.879, 6.398, 9.805], [10.059, 1.257, 8.936], [1.621, 0.159, 12.251], [0.728, 7.141, 7.776], [2.225, 1.826, 9.316], [9.621, 7.134, 5.23], [8.644, 1.46, 8.114], [10.139, 5.967, 7.534], [3.02, 0.403, 5.467], [3.067, 4.846, 11.481], [0.617, 7.957, 13.364], [3.369, 6.07, 12.528], [8.996, 2.602, 11.376], [9.964, 4.358, 9.61], [8.317, 5.689, 11.931], [0.461, 9.756, 5.034], [4.392, 7.365, 12.503], [0.999, 1.764, 8.297], [4.041, 5.072, 10.196], [2.16, 6.698, 7.124], [0.813, 6.884, 9.394], [7.682, 4.827, 10.699], [4.944, 6.432, 6.661], [1.363, 0.512, 5.644], [7.912, 2.653, 8.98], [8.088, 4.627, 13.17], [7.773, 0.113, 7.888], [3.423, 0.714, 9.504], [8.379, 9.39, 5.718], [4.367, 1.224, 13.287], [7.14, 9.61, 6.775], [4.124, 10.233, 6.525], [3.674, 7.267, 7.296], [4.041, 9.685, 15.259], [10.28, 2.947, 6.125], [0.285, 5.603, 10.29], [8.094, 8.55, 13.237], [2.304, 9.38, 11.568], [8.624, 3.563, 10.153], [1.472, 8.714, 14.538], [0.056, 8.493, 7.181], [9.87, 8.713, 5.728], [4.534, 2.229, 12.031], [0.211, 6.502, 13.856], [1.297, 8.115, 11.863], [3.372, 3.384, 12.1], [7.717, 7.063, 12.624], [9.705, 8.859, 13.183], [9.252, 5.818, 6.177], [8.962, 2.128, 6.663], [5.314, 7.151, 11.168], [10.424, 1.627, 15.795], [9.746, 4.379, 5.534], [3.961, 7.389, 8.891], [6.796, 8.162, 7.438], [7.65, 5.815, 6.583], [4.055, 0.388, 8.018], [0.745, 3.134, 7.44], [2.774, 9.815, 10.059], [5.368, 7.081, 22.318], [5.497, 4.584, 19.791], [5.164, 0.935, 18.264], [5.209, 6.149, 18.502], [5.367, 3.197, 23.791], [7.224, 8.617, 19.693], [3.618, 4.493, 23.421], [1.846, 0.874, 18.481], [1.868, 3.198, 23.794], [7.119, 9.744, 23.419], [0.118, 0.714, 22.033], [7.118, 3.243, 21.837], [7.645, 8.537, 14.812], [5.37, 8.449, 23.789], [5.368, 0.389, 23.843], [1.895, 2.092, 20.166], [3.616, 3.242, 21.836], [8.827, 5.965, 18.49], [3.618, 9.743, 23.419], [8.928, 9.854, 20.16], [7.116, 4.493, 23.421], [0.103, 3.499, 19.765], [5.317, 2.081, 20.101], [0.11, 4.867, 18.097], [3.618, 0.715, 22.029], [7.204, 1.769, 18.389], [8.866, 7.079, 22.319], [0.121, 8.494, 21.833], [10.448, 7.429, 18.162], [8.872, 2.086, 20.243], [0.118, 9.741, 23.42], [8.841, 4.589, 19.986], [3.619, 5.966, 22.032], [8.825, 6.408, 16.318], [1.81, 4.598, 19.976], [1.868, 7.079, 22.317], [7.441, 4.388, 17.852], [7.908, 9.491, 17.925], [5.269, 6.4, 16.494], [8.868, 8.448, 23.79], [8.868, 0.39, 23.848], [7.152, 3.374, 19.714], [1.885, 6.214, 16.445], [3.552, 7.508, 18.178], [0.119, 3.241, 21.839], [8.982, 0.7, 18.679], [0.162, 8.694, 19.775], [3.615, 3.504, 19.732], [10.55, 2.054, 18.378], [5.369, 1.83, 22.318], [3.619, 8.492, 21.834], [1.868, 5.639, 23.844], [5.368, 5.639, 23.846], [1.838, 6.05, 18.489], [1.868, 1.829, 22.321], [8.869, 3.198, 23.794], [5.555, 9.832, 19.504], [1.426, 1.23, 16.354], [8.864, 5.639, 23.847], [7.116, 5.965, 22.031], [1.839, 7.352, 20.129], [7.122, 8.494, 21.833], [1.868, 8.448, 23.788], [7.12, 0.717, 22.031], [1.869, 0.389, 23.846], [3.648, 8.839, 19.698], [0.117, 4.493, 23.423], [1.875, 9.891, 19.958], [5.263, 7.398, 20.175], [8.917, 7.293, 20.174], [8.87, 1.831, 22.322], [0.116, 5.966, 22.033], [3.519, 10.196, 18.105], [9.398, 8.769, 16.51], [6.85, 6.233, 15.098], [3.512, 7.621, 15.796], [9.869, 3.15, 15.767], [7.534, 2.667, 16.298], [9.753, 6.186, 11.404], [5.965, 3.036, 12.203], [9.345, 0.843, 12.535], [7.083, 7.033, 18.425], [0.159, 10.003, 18.145], [5.885, 10.452, 14.473], [3.552, 2.195, 18.188], [3.549, 4.954, 18.292], [7.69, 1.939, 13.905], [7.462, 9.874, 12.592], [0.119, 5.252, 15.654], [5.847, 1.12, 16.349], [6.368, 3.975, 14.779], [2.392, 0.36, 14.372]]}, "run_times": ["melt and quench of 2 cells with the learned potential PET-MAD, 64 runs (164 atoms): 2,331 to 5,099 s each on 4 vCPUs (AMD EPYC, Intel Xeon).", "r²SCAN relaxation in VASP, 128 runs (164 atoms): 930 to 4,250 s each on 16 vCPUs (AMD EPYC, Intel Xeon).", "HSE06 single point in VASP, 4 runs (164 atoms): 1,273 to 1,551 s each on 16 vCPUs (AMD EPYC)."]}